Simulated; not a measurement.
{"molecule": "Ti(NHMe)(NMe2)3", "what": "How tris(dimethylamido)(methylamido)titanium ionises, takes up an electron and breaks into ions, in the gas", "formula": "C7H22N4Ti", "ligands": {"NHMe": "methylamido", "NMe2": "dimethylamido"}, "about": "Each species is calculated as one molecule in vacuum, in its lowest form found. Molecules are chosen to fill series, and some have never been made.", "series": ["The ions of M(NHMe)(NMe2)3, in the gas", "The ions of Ti(NMe2)3X, in the gas", "The ions of Ti(NHMe)X3, in the gas", "The ions of Ti(NHMe)₄₋ₙ(NMe2)ₙ, in the gas", "Ions by the loss of NHMe from M(NHMe)(NMe2)3, in the gas", "Ions by the loss of X from Ti(NMe2)3X, in the gas", "Ions by the loss of NHMe from Ti(NHMe)X3, in the gas", "Ions by the loss of NMe2 from M(NHMe)(NMe2)3, in the gas", "Ions by the loss of NMe2 from Ti(NMe2)3X, in the gas", "Ions by the loss of X from Ti(NHMe)X3, in the gas"], "method": {"program": "PySCF 2.15.1, with density fitting. Our own code converges most of its orbitals, by direct minimisation, moves the atoms, and does some of its sums in a faster order.", "structures": "Relaxed in ωB97X-D3(BJ) and def2-TZVP (def2-SVP on C and H past 12 atoms), with core potentials beyond Kr, and with diffuse s and p functions for an anion. Differences of its forces gave the harmonic vibrations. Hirshfeld's charges and spins rest on spherical, spin-restricted Hartree–Fock atoms in their ground configurations, with fractional fillings.", "search": "A neutral's shapes, conformers and spins were searched with the learned potential OrbMol-v2, and then with DFT. Each ion was relaxed in its likely spins, first in def2-SVP, from the neutral's structure, from forms that the potential proposed and, with up to 8 atoms, from stretched and bent ones. NMe2⁺ also started with a hydrogen moved on to the radical's N, O or S. An ion is given in the lowest form that any start reached, even if its bonds changed. Other isomers weren't searched for, and may lie lower.", "energies": "Differences of single points on those structures, with all electrons and scalar relativity (X2C), in x2c-TZVPPall with diffuse s, p and d functions (on H, x2c-TZVPall with a diffuse s). Each electronic state is the lowest found in ωB97X-D3(BJ), and the other methods start from it. Open shells are unrestricted, and so is a singlet where that was found to lower it. The main method is ωB97M-V, whose VV10 term is added after convergence, and B2GP-PLYP is a double hybrid. Each species has the spin that is lowest in ωB97M-V, unless all three other functionals put another lower. PBE0, and r²SCAN more so, tend to spread a hole or an extra electron too widely, which makes such ions too stable. An anion counts only if it holds its electron, in ωB97M-V and at its own structure, since the energy of one that doesn't depends on the basis.", "shared_terms": "Every method's value includes the same spin–orbit shift, from two-component X2C with Boettger's screening, in a split-valence basis, with 30% exact and 70% non-collinear Slater exchange, whose spin part is scaled where a transition metal's spin would otherwise change. In tests that scaling itself lowered a state by up to 0.14 eV (2% of an ionisation energy), and which states had it isn't recorded. The shift can also miss much of a degenerate level's lowering, which matters most in small radicals of heavy metals. Adiabatic values and thresholds are for 0 K, with the same unscaled zero-point energies. Vertical ones have none. An affinity is positive where the anion lies below the neutral.", "neutrals_whose_search_was_refined_in_PBE0-D3(BJ)_in_dft": ["Ti(NHMe)(NMe2)3", "Ti(NMe2)3", "NHMe", "NMe2"]}, "checks_against_measurements": ["On 24 measured vertical ionisation energies of transition metals' compounds (d⁰ and d¹⁰ halides and oxides, metallocenes and two carbonyls), ωB97M-V is off by a mean of 0.22 eV (2.3%), which passes the limit of 5% that was set beforehand, as do its trends. It had no case like this one, so this counts as unchecked.", "On 23 measured adiabatic ionisation energies of transition metals' compounds (small oxides, carbonyls, Cp compounds and three monofluorides), ωB97M-V is off by a mean of 0.22 eV (2.9%), which passes the limit of 5% that was set beforehand, as do its trends. It had no case like this one, so this counts as unchecked.", "On 36 measured adiabatic electron affinities of transition metals' compounds (mostly oxides and carbonyls, with only two halides), ωB97M-V is off by a mean of 0.20 eV (9.8%), which passes the limit of 12% that was set beforehand, as do its trends. It had no case like this one, so this counts as unchecked.", "On 14 measured vertical detachment energies (two thirds of them of metal halides' closed-shell anions), ωB97M-V is off by a mean of 0.13 eV (2.7%), but that is too few to judge. It gave no value for 1 more. Its mean signed error is -2.0%, and its largest is 0.22 eV. Its differences between related molecules are 17% off, and 5 of the 5 that are clearly not zero have the right sign. The other methods' mean errors are PBE0-D3(BJ) 11.1% on 14, r²SCAN-D4 15.0% on 14, B2GP-PLYP-D3(BJ) 5.4% on 14, CCSD(T) 1.2% on 14.", "On 16 measured thresholds of dissociative ionisation (of halomethanes, three hydrides and three carbonyls), ωB97M-V is off by a mean of 0.25 eV (2.1%), which passes the limit of 3% that was set beforehand, as do its trends. It had no case like this one, so this counts as unchecked.", "Vertical affinities and the other thresholds have no check of their own."], "check_of_the_search": "120 of these molecules, of up to 25 atoms, were drawn at random and calculated again from other starts, with twice the search. Of 63 main-group ones, 59 kept their ionisation energies and adiabatic affinity within 0.05 eV (about 0.5% of an ionisation energy), and in 1 a value changed by over 0.2 eV or only one search found the ion. Of 57 with a transition metal, 54 kept their ionisation energies and adiabatic affinity within 0.05 eV (about 0.5% of an ionisation energy), and in none a value changed by over 0.2 eV or only one search found the ion.", "check_in_a_second_code": "Psi4 1.11 repeated ωB97M-V's single points for 56 small molecules drawn at random, from its own first guess and with no search for the electronic state. Of 99 adiabatic ionisation energies and affinities, 88 agree within 0.02 eV (about 0.2% of an ionisation energy, or 1% of an affinity), and 9 differ by over 0.1 eV. In 8 of those Psi4's total energies are the higher, as they would be if it stopped in a higher state. The median difference is 0.3 meV. ", "doubts": ["For 53 smaller compounds of Ti(IV), ωB97M-V's adiabatic affinities were a median 0.24 eV (14%) above CCSD(T)'s, its covalent bond energies 0.31 eV (8%) below, and its thresholds of attachment 0.37 eV (15%) below. The double hybrid's medians were within about 0.1 eV.", "Some of these results are doubtful; see the notes after them."], "ionisation": {"vertical_ionisation_energy": {"eV": {"ωB97M-V": 7.53, "PBE0-D3(BJ)": 7.19, "r²SCAN-D4": 6.9, "B2GP-PLYP-D3(BJ)": 7.44}, "agreement": "They agree on its sign, and span 0.63 eV (8% of ωB97M-V's).", "of_which_eV": {"spin–orbit": 0.0}}, "adiabatic_ionisation_energy": {"eV": {"ωB97M-V": 6.82, "PBE0-D3(BJ)": 6.65, "r²SCAN-D4": 6.52, "B2GP-PLYP-D3(BJ)": 6.73}, "agreement": "They agree on its sign, and span 0.30 eV (4% of ωB97M-V's).", "of_which_eV": {"zero-point": 0.02, "spin–orbit": 0.0}}, "the_ion's_relaxation_from_the_neutral's_structure_in_ωB97M-V_eV": -0.73, "the_orbital_that_is_emptied_in_ωB97M-V": {"percent_on": {"N 2p": 71, "H 1s": 16, "Ti 3d": 8}, "rms_radius_Å": 1.8, "without_that_electron_it_is_a": "doublet"}}, "attachment": {"adiabatic_electron_affinity": {"eV": {"ωB97M-V": 0.48, "PBE0-D3(BJ)": 0.31, "r²SCAN-D4": 0.08, "B2GP-PLYP-D3(BJ)": 0.08}, "agreement": "They agree on its sign, and span 0.40 eV (83% of ωB97M-V's).", "of_which_eV": {"zero-point": 0.14, "spin–orbit": 0.0}}, "anion's_vertical_detachment_energy": {"eV": {"ωB97M-V": 1.01, "PBE0-D3(BJ)": 0.82, "r²SCAN-D4": 0.52, "B2GP-PLYP-D3(BJ)": 0.56}, "agreement": "They agree on its sign, and span 0.49 eV (49% of ωB97M-V's).", "of_which_eV": {"spin–orbit": 0.0}}, "the_extra_electron's_orbital_in_the_relaxed_anion_in_ωB97M-V": {"percent_on": {"Ti 3d": 92}, "rms_radius_Å": 1.2, "without_that_electron_it_is_a": "singlet"}, "notes": ["At the neutral's structure, Ti(NHMe)(NMe2)3⁻ isn't bound in these calculations, so no vertical affinity is given."]}, "breaking": {"a_threshold_is": "The least energy that an electron has to bring, for two parts at rest in their lowest forms. An ion can appear later than that, since no barrier or rate of breaking is calculated, and attachment happens only at the molecule's resonances, which aren't calculated either. A negative threshold means that the step gives out energy. To break a bond into neutrals or an ion pair, an electron usually has to excite the molecule first, which can take several eV more than the energy given. Only the breaks that are listed were calculated, and another, such as one within a ligand or the loss of H2 or HX, may need less.", "breaks": [{"parts": [{"species": "Ti(NMe2)3", "name": "tris(dimethylamido)titanium", "spins": {"Ti(NMe2)3": "doublet", "Ti(NMe2)3⁺": "singlet", "Ti(NMe2)3⁻": "triplet"}, "in_ωB97M-V_eV": {"adiabatic ionisation energy": 5.76, "adiabatic electron affinity": 0.04}}, {"species": "NHMe", "name": "methylaminyl radical", "spins": {"NHMe": "doublet", "NHMe⁺": "singlet", "NHMe⁻": "singlet"}, "in_ωB97M-V_eV": {"adiabatic ionisation energy, to NHMe⁺ (rearranged)": 5.94, "adiabatic electron affinity": 0.39}, "notes": ["NHMe⁺ has 1 stretched or broken C–H bond (2.00 Å) and 1 new N–H contact at a bonding distance (1.02 Å).", "In the search's def2-SVP, the lowest form with the neutral's bonds is a triplet 3.9 eV higher, which may not be a minimum."]}], "thresholds": [{"bond dissociation energy at 0 K": "Ti(NHMe)(NMe2)3 → Ti(NMe2)3 + NHMe", "eV": {"ωB97M-V": 3.46, "PBE0-D3(BJ)": 3.45, "r²SCAN-D4": 3.54, "B2GP-PLYP-D3(BJ)": 3.79}, "agreement": "They agree on its sign, and span 0.34 eV (10% of ωB97M-V's).", "of_which_eV": {"zero-point": -0.14, "spin–orbit": 0.0}}, {"dissociative ionisation": "e⁻ + Ti(NHMe)(NMe2)3 → Ti(NMe2)3⁺ + NHMe + 2 e⁻", "eV": {"ωB97M-V": 9.21, "PBE0-D3(BJ)": 9.05, "r²SCAN-D4": 8.94, "B2GP-PLYP-D3(BJ)": 9.09}, "agreement": "They agree on its sign, and span 0.27 eV (3% of ωB97M-V's).", "of_which_eV": {"zero-point": -0.05, "spin–orbit": 0.0}, "dissociation_energy_of_Ti(NHMe)(NMe2)3⁺_into_these_in_ωB97M-V_eV": 2.39}, {"dissociative ionisation": "e⁻ + Ti(NHMe)(NMe2)3 → Ti(NMe2)3 + NHMe⁺ (rearranged) + 2 e⁻", "eV": {"ωB97M-V": 9.4, "PBE0-D3(BJ)": 9.55, "r²SCAN-D4": 9.73, "B2GP-PLYP-D3(BJ)": 9.75}, "agreement": "They agree on its sign, and span 0.35 eV (4% of ωB97M-V's).", "of_which_eV": {"zero-point": 0.01, "spin–orbit": 0.0}, "dissociation_energy_of_Ti(NHMe)(NMe2)3⁺_into_these_in_ωB97M-V_eV": 2.58}, {"dissociative attachment": "e⁻ + Ti(NHMe)(NMe2)3 → Ti(NMe2)3⁻ + NHMe", "eV": {"ωB97M-V": 3.42, "PBE0-D3(BJ)": 3.37, "r²SCAN-D4": 3.53, "B2GP-PLYP-D3(BJ)": 3.83}, "agreement": "They agree on its sign, and span 0.46 eV (13% of ωB97M-V's).", "of_which_eV": {"zero-point": -0.27, "spin–orbit": 0.0}, "dissociation_energy_of_Ti(NHMe)(NMe2)3⁻_into_these_in_ωB97M-V_eV": 3.9}, {"dissociative attachment": "e⁻ + Ti(NHMe)(NMe2)3 → Ti(NMe2)3 + NHMe⁻", "eV": {"ωB97M-V": 3.07, "PBE0-D3(BJ)": 3.18, "r²SCAN-D4": 3.28, "B2GP-PLYP-D3(BJ)": 3.43}, "agreement": "They agree on its sign, and span 0.36 eV (12% of ωB97M-V's).", "of_which_eV": {"zero-point": -0.19, "spin–orbit": 0.0}, "dissociation_energy_of_Ti(NHMe)(NMe2)3⁻_into_these_in_ωB97M-V_eV": 3.55}, {"ion pair": "e⁻ + Ti(NHMe)(NMe2)3 → Ti(NMe2)3⁺ + NHMe⁻ + e⁻", "eV": {"ωB97M-V": 8.83, "PBE0-D3(BJ)": 8.78, "r²SCAN-D4": 8.68, "B2GP-PLYP-D3(BJ)": 8.73}, "agreement": "They agree on its sign, and span 0.15 eV (2% of ωB97M-V's).", "of_which_eV": {"zero-point": -0.11, "spin–orbit": 0.0}}]}, {"parts": [{"species": "Ti(NHMe)(NMe2)2", "name": "bis(dimethylamido)(methylamido)titanium", "spins": {"Ti(NHMe)(NMe2)2": "doublet", "Ti(NHMe)(NMe2)2⁺": "singlet", "Ti(NHMe)(NMe2)2⁻": "triplet"}, "in_ωB97M-V_eV": {"adiabatic ionisation energy": 5.83, "adiabatic electron affinity": -0.04}}, {"species": "NMe2", "name": "dimethylaminyl radical", "spins": {"NMe2": "doublet", "NMe2⁺": "singlet", "NMe2⁻": "singlet"}, "in_ωB97M-V_eV": {"adiabatic ionisation energy, to NMe2⁺ (rearranged)": 5.76, "adiabatic electron affinity": 0.47}, "notes": ["NMe2⁺ has 1 stretched or broken C–H bond (1.97 Å) and 1 new N–H contact at a bonding distance (1.02 Å).", "In the search's def2-SVP, the lowest form with the neutral's bonds is a triplet 3.2 eV higher, which may not be a minimum."]}], "thresholds": [{"bond dissociation energy at 0 K": "Ti(NHMe)(NMe2)3 → Ti(NHMe)(NMe2)2 + NMe2", "eV": {"ωB97M-V": 3.22, "PBE0-D3(BJ)": 3.22, "r²SCAN-D4": 3.3, "B2GP-PLYP-D3(BJ)": 3.59}, "agreement": "They agree on its sign, and span 0.37 eV (11% of ωB97M-V's).", "of_which_eV": {"zero-point": -0.13, "spin–orbit": 0.0}}, {"dissociative ionisation": "e⁻ + Ti(NHMe)(NMe2)3 → Ti(NHMe)(NMe2)2⁺ + NMe2 + 2 e⁻", "eV": {"ωB97M-V": 9.05, "PBE0-D3(BJ)": 8.9, "r²SCAN-D4": 8.8, "B2GP-PLYP-D3(BJ)": 9.0}, "agreement": "They agree on its sign, and span 0.25 eV (3% of ωB97M-V's).", "of_which_eV": {"zero-point": -0.05, "spin–orbit": 0.0}, "dissociation_energy_of_Ti(NHMe)(NMe2)3⁺_into_these_in_ωB97M-V_eV": 2.23}, {"dissociative ionisation": "e⁻ + Ti(NHMe)(NMe2)3 → Ti(NHMe)(NMe2)2 + NMe2⁺ (rearranged) + 2 e⁻", "eV": {"ωB97M-V": 8.97, "PBE0-D3(BJ)": 9.1, "r²SCAN-D4": 9.29, "B2GP-PLYP-D3(BJ)": 9.32}, "agreement": "They agree on its sign, and span 0.35 eV (4% of ωB97M-V's).", "of_which_eV": {"zero-point": 0.02, "spin–orbit": 0.0}, "dissociation_energy_of_Ti(NHMe)(NMe2)3⁺_into_these_in_ωB97M-V_eV": 2.15}, {"dissociative attachment": "e⁻ + Ti(NHMe)(NMe2)3 → Ti(NHMe)(NMe2)2⁻ + NMe2", "eV": {"ωB97M-V": 3.26, "PBE0-D3(BJ)": 3.22, "r²SCAN-D4": 3.36, "B2GP-PLYP-D3(BJ)": 3.69}, "agreement": "They agree on its sign, and span 0.47 eV (14% of ωB97M-V's).", "of_which_eV": {"zero-point": -0.25, "spin–orbit": 0.0}, "dissociation_energy_of_Ti(NHMe)(NMe2)3⁻_into_these_in_ωB97M-V_eV": 3.74}, {"dissociative attachment": "e⁻ + Ti(NHMe)(NMe2)3 → Ti(NHMe)(NMe2)2 + NMe2⁻", "eV": {"ωB97M-V": 2.75, "PBE0-D3(BJ)": 2.82, "r²SCAN-D4": 2.9, "B2GP-PLYP-D3(BJ)": 3.13}, "agreement": "They agree on its sign, and span 0.38 eV (14% of ωB97M-V's).", "of_which_eV": {"zero-point": -0.21, "spin–orbit": 0.0}, "dissociation_energy_of_Ti(NHMe)(NMe2)3⁻_into_these_in_ωB97M-V_eV": 3.23}, {"ion pair": "e⁻ + Ti(NHMe)(NMe2)3 → Ti(NHMe)(NMe2)2⁺ + NMe2⁻ + e⁻", "eV": {"ωB97M-V": 8.58, "PBE0-D3(BJ)": 8.51, "r²SCAN-D4": 8.39, "B2GP-PLYP-D3(BJ)": 8.54}, "agreement": "They agree on its sign, and span 0.19 eV (2% of ωB97M-V's).", "of_which_eV": {"zero-point": -0.13, "spin–orbit": 0.0}}]}], "notes": ["In ωB97M-V the lowest dissociative ionisation here is e⁻ + Ti(NHMe)(NMe2)3 → Ti(NHMe)(NMe2)2 + NMe2⁺ (rearranged) + 2 e⁻, at 8.97 eV. Another is lower in PBE0-D3(BJ), r²SCAN-D4 and B2GP-PLYP-D3(BJ).", "Of the thresholds given, the lowest whose ion keeps its own bonds is e⁻ + Ti(NHMe)(NMe2)3 → Ti(NHMe)(NMe2)2⁺ + NMe2 + 2 e⁻, at 9.05 eV.", "In ωB97M-V the lowest dissociative attachment here is e⁻ + Ti(NHMe)(NMe2)3 → Ti(NHMe)(NMe2)2 + NMe2⁻, at 2.75 eV. It's the lowest in the other methods too."]}, "structures": [{"species": "Ti(NHMe)(NMe2)3", "spin": "singlet", "in_ωB97X-D3(BJ)": {"parts": [{"part": "Ti", "count": 1, "Hirshfeld_charge_e": 0.51}, {"part": "NHMe", "count": 1, "distances_Å": {"Ti–N": 1.913}, "Hirshfeld_charge_e": -0.16}, {"part": "NMe2", "count": 3, "distances_Å": {"Ti–N": 1.889}, "Hirshfeld_charge_e": -0.12}], "angles_degrees": {"N–Ti–N": [106, 108, 109, 110, 111, 112]}, "zero_point_energy_eV": 8.166, "atoms_Å": "Ti 0.000 0.000 0.000; C 2.611 1.407 -0.418; N 1.170 1.493 -0.255; H 2.951 1.746 -1.415; H 3.161 1.996 0.340; H 2.934 0.359 -0.305; H 0.840 2.449 -0.267; C 1.120 -2.664 0.908; N 0.872 -1.255 1.110; C 1.422 -0.742 2.350; H 2.205 -2.890 0.891; H 0.671 -3.277 1.715; H 0.687 -2.989 -0.050; H 2.521 -0.881 2.400; H 0.983 -1.246 3.234; H 1.220 0.338 2.445; C -1.636 -1.502 -1.986; N -0.372 -0.895 -1.630; C 0.624 -0.995 -2.677; H -2.070 -1.044 -2.898; H -1.524 -2.586 -2.187; H -2.361 -1.385 -1.167; H 0.847 -2.052 -2.926; H 0.293 -0.496 -3.610; H 1.566 -0.519 -2.363; C -2.257 0.209 2.045; N -1.620 0.546 0.794; C -2.351 1.505 -0.010; H -3.256 -0.243 1.885; H -2.398 1.101 2.686; H -1.641 -0.516 2.597; H -3.360 1.136 -0.278; H -2.472 2.476 0.509; H -1.815 1.701 -0.957"}}, {"species": "Ti(NHMe)(NMe2)3⁺", "spin": "doublet", "⟨S²⟩_in_ωB97M-V": 0.76, "starts_relaxed": {"by the learned potential": 36, "by DFT": 3}, "in_ωB97X-D3(BJ)": {"parts": [{"part": "Ti", "count": 1, "Hirshfeld_charge_e": 0.53, "Hirshfeld_spin": -0.03}, {"part": "NHMe", "count": 1, "distances_Å": {"Ti–N": 1.864}, "Hirshfeld_charge_e": -0.02, "Hirshfeld_spin": 0.02}, {"part": "NMe2", "count": 1, "distances_Å": {"Ti–N": 1.851}, "Hirshfeld_charge_e": 0.05, "Hirshfeld_spin": 0.08}, {"part": "NMe2", "count": 1, "distances_Å": {"Ti–N": 1.846}, "Hirshfeld_charge_e": 0.04, "Hirshfeld_spin": 0.01}, {"part": "NMe2", "count": 1, "distances_Å": {"Ti–N": 2.119}, "Hirshfeld_charge_e": 0.39, "Hirshfeld_spin": 0.92}], "angles_degrees": {"N–Ti–N": [103, 105, 106, 112, 114, 115]}, "zero_point_energy_eV": 8.188, "atoms_Å": "Ti 0.000 0.000 0.000; C 0.377 -2.443 1.591; N 0.432 -1.791 0.285; H 1.375 -2.767 1.930; H -0.015 -1.745 2.349; H -0.287 -3.324 1.578; H 0.788 -2.410 -0.434; C 1.245 0.945 2.604; N 0.515 1.141 1.363; C 0.135 2.526 1.111; H 1.556 -0.103 2.706; H 0.626 1.219 3.476; H 2.154 1.571 2.620; H -0.417 2.615 0.158; H 1.019 3.183 1.045; H -0.523 2.908 1.911; C 0.102 -0.394 -2.704; N 0.477 0.582 -1.685; C 1.179 1.742 -2.204; H -0.449 -1.240 -2.254; H 0.989 -0.807 -3.217; H -0.559 0.059 -3.464; H 2.097 1.436 -2.734; H 0.547 2.305 -2.914; H 1.470 2.413 -1.384; C -2.884 -0.705 0.964; N -2.116 0.105 0.055; C -2.892 0.988 -0.778; H -2.231 -1.227 1.674; H -3.449 -1.459 0.384; H -3.621 -0.090 1.509; H -3.710 0.433 -1.272; H -3.365 1.762 -0.146; H -2.256 1.470 -1.532"}}, {"species": "Ti(NHMe)(NMe2)3⁻", "spin": "doublet", "⟨S²⟩_in_ωB97M-V": 0.75, "starts_relaxed": {"by the learned potential": 36, "by DFT": 2}, "in_ωB97X-D3(BJ)": {"parts": [{"part": "Ti", "count": 1, "Hirshfeld_charge_e": 0.42, "Hirshfeld_spin": 0.88}, {"part": "NHMe", "count": 1, "distances_Å": {"Ti–N": 1.994}, "Hirshfeld_charge_e": -0.33, "Hirshfeld_spin": 0.03}, {"part": "NMe2", "count": 3, "distances_Å": {"Ti–N": 1.998}, "Hirshfeld_charge_e": -0.36, "Hirshfeld_spin": 0.03}], "angles_degrees": {"N–Ti–N": [107, 108, 113, 114]}, "zero_point_energy_eV": 8.022, "atoms_Å": "Ti 0.000 0.000 0.000; C 2.559 1.158 -1.224; N 1.363 1.387 -0.442; H 2.735 1.926 -2.011; H 3.495 1.102 -0.624; H 2.471 0.191 -1.752; H 1.436 2.255 0.077; C 1.411 -2.422 1.163; N 0.582 -1.276 1.423; C 0.508 -0.984 2.829; H 2.453 -2.303 1.548; H 1.015 -3.356 1.633; H 1.482 -2.607 0.078; H 1.509 -0.793 3.288; H 0.053 -1.816 3.419; H -0.109 -0.085 3.002; C -0.930 -2.366 -1.653; N -0.328 -1.060 -1.660; C -0.287 -0.501 -2.984; H -1.970 -2.369 -2.061; H -0.358 -3.107 -2.264; H -0.981 -2.760 -0.624; H 0.324 -1.114 -3.690; H -1.298 -0.410 -3.451; H 0.155 0.510 -2.958; C -2.651 0.278 1.443; N -1.633 0.934 0.667; C -2.081 2.210 0.176; H -3.596 0.113 0.871; H -2.939 0.858 2.353; H -2.297 -0.710 1.783; H -2.997 2.135 -0.460; H -2.335 2.921 0.998; H -1.293 2.681 -0.436"}}], "notes_on_the_results": {"doubts": ["The singlet of Ti(NMe2)3⁻ lies too close to its triplet to be sure of its spin.", "The singlet of Ti(NHMe)(NMe2)2⁻ lies too close to its triplet to be sure of its spin."]}, "run_times": ["ωB97X-D3(BJ) relaxations of a neutral species, with its vibrations, and its single points in four functionals and with spin–orbit coupling, and its ions at that structure, its Hartree–Fock orbitals and its dipole in small fields, in PySCF, 2 runs (28 to 34 atoms): 2,725 to 3,469 s each on 16 vCPUs (AMD EPYC).", "search over the ions' shapes, conformers and spins, with the learned potential OrbMol-v2, 5 runs (6 to 34 atoms): 38 to 310 s each on 4 vCPUs (AMD EPYC).", "ωB97X-D3(BJ) relaxations of a cation, with its vibrations, and its single points in four functionals and with spin–orbit coupling, in PySCF, 2 runs (28 to 34 atoms): 1,935 to 3,168 s each on 16 vCPUs (AMD EPYC).", "ωB97X-D3(BJ) relaxations of an anion, with its vibrations, and its single points in four functionals and with spin–orbit coupling, in PySCF, 2 runs (28 to 34 atoms): 4,693 to 6,066 s each on 16 vCPUs (AMD EPYC).", "ωB97X-D3(BJ) relaxations of a neutral species, with its vibrations, and its single points in four functionals and with spin–orbit coupling, and its ions at that structure, its Hartree–Fock orbitals and its dipole in small fields, in PySCF, 2 runs (6 to 9 atoms): 126 to 333 s each on 4 vCPUs (AMD EPYC).", "ωB97X-D3(BJ) relaxations of a cation, with its vibrations, and its single points in four functionals and with spin–orbit coupling, in PySCF, 2 runs (6 to 9 atoms): 101 to 185 s each on 4 vCPUs (AMD EPYC, Intel Xeon).", "ωB97X-D3(BJ) relaxations of an anion, with its vibrations, and its single points in four functionals and with spin–orbit coupling, in PySCF, 2 runs (6 to 9 atoms): 78 to 236 s each on 4 vCPUs (AMD EPYC).", "search over shapes, conformers and spins, with the learned potential OrbMol-v2 (25 atoms): 106 s on 4 vCPUs (AMD EPYC).", "ωB97X-D3(BJ) relaxations of a neutral species, with its vibrations, and its single points in four functionals and with spin–orbit coupling, and its ions at that structure, its Hartree–Fock orbitals and its dipole in small fields, in PySCF (25 atoms): 3,165 s on 8 vCPUs (AMD EPYC).", "ωB97X-D3(BJ) relaxations of a cation, with its vibrations, and its single points in four functionals and with spin–orbit coupling, in PySCF (25 atoms): 1,585 s on 8 vCPUs (AMD EPYC).", "ωB97X-D3(BJ) relaxations of an anion, with its vibrations, and its single points in four functionals and with spin–orbit coupling, in PySCF (25 atoms): 4,449 s on 8 vCPUs (AMD EPYC)."]}